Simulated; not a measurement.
{"series": "Guests making the same hops into vacancies of amorphous Ta₂N, in which only the guest changes", "guest": "Al", "host": "amorphous Ta₂N", "what": "One Al atom on a site of Ta, hopping into a vacancy of that site's element beside it. A real glass needn't diffuse by vacancies, which can close up, above all when it's warm.", "method": "Plane-wave PAW DFT in our DFT code, in neutral cells at the host's own lattice, with a Gaussian smearing of 0.1 eV and no vibrational terms. r²SCAN relaxed the atoms to about 0.025 eV/Å, and ran climbing-image elastic bands to 0.06, at the one k-point (¼, ¼, ¼) and without the program's default test that a top has only one unstable direction. Its energies are single points with a search for lower electronic states, on a shifted 2×2×2 mesh, with a smooth cutoff centred on 510 eV, and are extrapolated to no smearing. PBEsol and RPBE have the same structures, scaled to the host's volume in that functional, with no relaxation or search of their own, so a very low barrier can come out negative. They start from r²SCAN's state, or for a foreign guest from V to Ni afresh, with a moment on it.", "search": "The learned potential PET-MAD-S 1.6 tried 24 random vacancies, each with up to three of its nearest like atoms. 23 stayed open at both ends of a hop with a barrier, and each took its easiest such hop. r²SCAN ran 12 of them for the host's own atom, and these are among those that it confirmed. So they aren't a fair sample of all its sites, and probably favour that atom over a guest. A guest starts from that atom's band. The potential also relaxed three bowed paths for it, and r²SCAN ran the lowest that went another way, if that was about as low. Other neighbours' hops, and the vacancy's way back round the guest, weren't tried.", "definitions": "The substitution energy is that of exchanging a host atom for the guest, with both elements as reservoirs. It and the binding count from any lower state to which the host relaxed once its atom was put back (host_settled_by_eV). A vacancy's formation energy is against its own element too. The binding is positive where the guest makes the vacancy cheaper to form. The barrier is the path's top over its start. The activation over the host's own atom is the guest's barrier, less that atom's on the same hop and less the binding. An element's reference is its crystal, relaxed in each functional: face-centred cubic Al; body-centred cubic Ta. A rate is (kT/h) exp(−barrier/kT), with that prefactor assumed, for a guest that is already at the start. It ignores the hop back, and so is no rate of diffusion. Neighbours lie within 0.45 Å of the sum of the two covalent radii. Charges and volumes are Bader's, and are null where the program warned of unstable basins at or beside the guest, and for Be, whose charges proved erratic. Moments are Hirshfeld's, and in a host that is otherwise no magnet a small one on the cell alone may be an artefact. atoms_near lists those within 3.6 Å of the guest, by their x, y and z from it in Å. band is at the one k-point, and gives each image's distance of the guest from its start in Å, and its energy in eV. Of the other bands, an unfinished one was usually stopped as too high, so its top is no saddle, and one to no well ends under 0.05 eV below its top. band's_warnings are the program's own codes. estimated_change_at_a_relaxed_volume_eV comes from the pressures and the bulk modulus, and isn't included in any value.", "lab_check": "This sort of host hasn't been checked. In metallic glasses, changes between guests in the main method's mean activation over the host's own atom missed those in measured activation energies of diffusion by 105% of their size.", "known_errors": "Sites differ, and one guest's barriers in one host scatter by a median 60% of their mean. A missed path leaves a barrier too high. Twice as many bowed paths from another seed moved 48 barriers by a mean of 0.000 eV (0.0% of their mean size). Going from the one k-point to the mesh moved 1309 barriers of voids and vacancies by a mean of 0.05 eV (5% of their mean size), and a 3×3×3 mesh then moved 16 voids' barriers by a mean of 0.02 eV (1% of their mean size). VASP's r²SCAN, on the same structures, differed from 23 barriers by a mean of 0.005 eV (0.5% of their mean size). The test of a top's order left 13 voids' barriers unchanged, 12 of them in metallic glasses. Three more, in trial cells of nitrides, gave no comparison, as the repeat found a lower start. No larger cell was tried.", "the_host": {"cells": "3 periodic cells with no surface, chosen from four or five for a low energy and no strong Bragg peak, though so small a cell can be partly ordered or demixed. Learned potentials quenched them from the melt (NEP89, under 1 GPa, at about 600 K/ps; PET-MAD-S 1.6 at about 3000 K/ps), with springs to keep hot anions from pairing. The learned PET-MAD-S 1.6 annealed each briefly and kept whichever of 460 or more local disturbances, swaps of unlike atoms among them, lowered it, and r²SCAN relaxed it to about zero stress. Such a glass can still settle further, and a deposited film can be more porous, less pure or crystalline.", "atoms_in_a_cell": {"N": 36, "Ta": 72}, "in_r²SCAN_without_spin": {"density_g_cm3": 14.87, "one_cell's_rough_bulk_modulus_GPa": 240, "states_at_the_Fermi_level_per_eV_and_atom": 0.42, "mean_Bader_charges_e": {"N": -1.76, "Ta": 0.88}}}, "over_the_hops": {"on_Ta_sites": {"substitution_energy_eV": {"count": 4, "mean": {"r²SCAN": 0.54, "PBEsol": 0.67, "RPBE": 0.53}, "r²SCAN's_range": [-0.18, 0.88], "r²SCAN's_standard_error": 0.24, "methods'_agreement_beyond_0.05_eV": {"on_each_member's_sign": {"agree": 4, "disagree": 0}, "on_each_pair's_order": {"agree": 5, "disagree": 0, "too_close_to_tell": 1}}}, "binding_to_the_vacancy_eV": {"count": 3, "mean": {"r²SCAN": 0.03, "PBEsol": 0.08, "RPBE": 0.06}, "r²SCAN's_range": [-0.02, 0.08], "r²SCAN's_standard_error": 0.03, "methods'_agreement_beyond_0.05_eV": {"on_each_member's_sign": {"agree": 1, "disagree": 0, "too_close_to_tell": 2}, "on_each_pair's_order": {"agree": 1, "disagree": 0, "too_close_to_tell": 2}}}, "barrier_eV": {"count": 3, "mean": {"r²SCAN": 0.43, "PBEsol": 0.32, "RPBE": 0.34}, "r²SCAN's_range": [0.13, 0.59], "r²SCAN's_standard_error": 0.15, "methods'_agreement_beyond_0.05_eV": {"on_each_member's_sign": {"agree": 3, "disagree": 0}, "on_each_pair's_order": {"agree": 2, "disagree": 0, "too_close_to_tell": 1}}}, "activation_over_the_host's_own_atom_eV": {"count": 3, "mean": {"r²SCAN": -0.39, "PBEsol": -0.52, "RPBE": -0.5}, "r²SCAN's_range": [-0.68, -0.15], "r²SCAN's_standard_error": 0.16, "methods'_agreement_beyond_0.05_eV": {"on_each_member's_sign": {"agree": 3, "disagree": 0}, "on_each_pair's_order": {"agree": 3, "disagree": 0}}}}}, "hops": [{"hop": 1, "cell": 1, "between_sites_of": "Ta", "no_barrier": "The guest hardly rests at its start, as its path rises by under 0.05 eV, on the band or in the single points.", "no_binding": "The guest's places with and without the vacancy are 1.2 Å apart, so the difference between two sites might count as binding.", "substitution_energy_eV": {"r²SCAN": 0.73, "PBEsol": 0.89, "RPBE": 0.67}, "barrier_of_the_host's_own_atom_eV": {"r²SCAN": 0.29, "PBEsol": 0.47, "RPBE": 0.35}, "vacancy's_formation_energy_with_no_guest_eV": {"r²SCAN": 2.66, "PBEsol": 2.77, "RPBE": 2.37}, "in_r²SCAN": {"with_no_vacancy": {"distance_from_the_site_Å": 0.8, "neighbours": {"N": {"count": 2, "shortest_Å": 1.88, "mean_Å": 1.97}, "Ta": {"count": 7, "shortest_Å": 2.69, "mean_Å": 2.85}}, "charge_e": 1.2, "volume_Å³": 9.8, "moment_μB": 0.0}, "at_the_start": {"neighbours": {"N": {"count": 3, "shortest_Å": 1.89, "mean_Å": 1.96}, "Ta": {"count": 6, "shortest_Å": 2.68, "mean_Å": 2.82}}, "charge_e": 2.06, "volume_Å³": 6.7, "moment_μB": 0.0, "atoms_near": "N 1.17 0.99 -1.11; N 0.55 -0.85 1.68; N -1.28 0.36 -1.51; Ta -2.66 -0.30 -0.04; Ta -0.66 2.38 -1.33; Ta 0.37 -0.43 -2.75; Ta 1.89 -2.00 0.65; Ta -1.21 -2.17 1.41; N 1.79 -1.60 -1.61; Ta -1.24 0.53 2.60; N -2.62 1.35 1.35; Ta 3.20 -0.07 -1.28; Ta 1.88 0.14 2.89; N 0.41 1.61 3.05"}}}, {"hop": 2, "cell": 1, "between_sites_of": "Ta", "barrier_eV": {"r²SCAN": 0.56, "PBEsol": 0.42, "RPBE": 0.43}, "end_over_start_eV": {"r²SCAN": -0.67, "PBEsol": -0.73, "RPBE": -0.65}, "substitution_energy_eV": {"r²SCAN": 0.88, "PBEsol": 1.06, "RPBE": 0.86}, "binding_to_the_vacancy_eV": {"r²SCAN": 0.08, "PBEsol": 0.14, "RPBE": 0.09}, "activation_over_the_host's_own_atom_eV": {"r²SCAN": -0.68, "PBEsol": -0.81, "RPBE": -0.81}, "barrier_of_the_host's_own_atom_eV": {"r²SCAN": 1.17, "PBEsol": 1.09, "RPBE": 1.15}, "vacancy's_formation_energy_with_no_guest_eV": {"PBEsol": 1.79, "RPBE": 1.34}, "log10_of_the_hop's_rate_per_s": {"100 °C": {"r²SCAN": 5.3, "PBEsol": 7.2, "RPBE": 7.1, "spread": 1.9}, "400 °C": {"r²SCAN": 8.9, "PBEsol": 10.0, "RPBE": 10.0, "spread": 1.1}}, "in_r²SCAN": {"with_no_vacancy": {"distance_from_the_site_Å": 0.4, "neighbours": {"N": {"count": 4, "shortest_Å": 1.87, "mean_Å": 2.01}, "Ta": {"count": 9, "shortest_Å": 2.66, "mean_Å": 3.0}}, "charge_e": 2.41, "volume_Å³": 3.9, "moment_μB": 0.0}, "at_the_start": {"neighbours": {"N": {"count": 3, "shortest_Å": 1.85, "mean_Å": 1.91}, "Ta": {"count": 7, "shortest_Å": 2.59, "mean_Å": 2.91}}, "charge_e": 2.25, "volume_Å³": 5.0, "moment_μB": 0.0, "atoms_near": "N 1.79 0.16 0.46; N -1.22 1.44 0.45; N -1.40 -1.34 -0.18; Ta -0.45 1.93 -1.66; Ta -1.80 -0.50 -2.04; N -0.51 -0.06 2.77; Ta -1.26 -1.73 1.84; Ta 2.36 -1.73 0.04; Ta 2.18 1.93 -0.48; Ta -0.04 -2.90 -0.74; Ta -0.18 3.17 0.91; Ta -2.19 1.26 2.39; N -0.27 -2.21 -2.71; Ta 2.82 0.56 2.16"}, "at_the_top": {"neighbours": {"N": {"count": 2, "shortest_Å": 1.89, "mean_Å": 1.94}, "Ta": {"count": 6, "shortest_Å": 2.54, "mean_Å": 2.75}}, "charge_e": 2.08, "volume_Å³": 5.9, "moment_μB": 0.0, "atoms_near": "N 1.55 0.38 1.02; N -1.65 -1.08 0.30; N -1.55 1.68 1.08; Ta -0.75 2.22 -0.98; N -0.57 -1.38 -2.15; Ta -2.22 -0.07 -1.47; Ta 2.12 -1.52 0.64; Ta -0.40 -2.79 -0.15; Ta -1.24 -1.21 2.32; Ta 1.91 2.18 0.14; N 2.59 -1.12 -1.37; Ta 1.28 -2.14 -2.51"}, "moving_most_across_the_top": "the guest", "at_the_end": {"neighbours": {"N": {"count": 2, "shortest_Å": 1.93, "mean_Å": 1.93}, "Ta": {"count": 8, "shortest_Å": 2.69, "mean_Å": 2.94}}, "charge_e": 1.42, "volume_Å³": 9.2, "moment_μB": 0.0}, "jump_Å": 2.63, "neighbours_left_behind": 6, "other_atoms_that_moved_over_1_Å": [], "band": [[0.0, 0.0], [0.0, 0.16], [0.0, 0.3], [0.3, 0.48], [0.7, 0.66], [1.2, 0.4], [1.8, -0.25], [2.2, -0.52], [2.6, -0.54]], "moved_with_spin": false, "rise_in_the_cell's_pressure_from_start_to_top_GPa": -0.39, "estimated_change_at_a_relaxed_volume_eV": {"barrier": -0.02}}}, {"hop": 3, "cell": 2, "between_sites_of": "Ta", "barrier_eV": {"r²SCAN": 0.59, "PBEsol": 0.42, "RPBE": 0.52}, "end_over_start_eV": {"r²SCAN": 0.39, "PBEsol": 0.39, "RPBE": 0.41}, "substitution_energy_eV": {"r²SCAN": -0.18, "PBEsol": -0.19, "RPBE": -0.15}, "binding_to_the_vacancy_eV": {"r²SCAN": 0.02, "PBEsol": 0.12, "RPBE": 0.09}, "activation_over_the_host's_own_atom_eV": {"r²SCAN": -0.15, "PBEsol": -0.28, "RPBE": -0.28}, "barrier_of_the_host's_own_atom_eV": {"r²SCAN": 0.72, "PBEsol": 0.58, "RPBE": 0.71}, "vacancy's_formation_energy_with_no_guest_eV": {"r²SCAN": 1.71, "PBEsol": 1.98, "RPBE": 1.4}, "log10_of_the_hop's_rate_per_s": {"100 °C": {"r²SCAN": 4.9, "PBEsol": 7.2, "RPBE": 5.9, "spread": 2.3}, "400 °C": {"r²SCAN": 8.7, "PBEsol": 10.0, "RPBE": 9.3, "spread": 1.3}}, "in_r²SCAN": {"with_no_vacancy": {"distance_from_the_site_Å": 0.1, "neighbours": {"N": {"count": 1, "shortest_Å": 2.02, "mean_Å": 2.02}, "Ta": {"count": 9, "shortest_Å": 2.73, "mean_Å": 2.9}}, "charge_e": 0.66, "volume_Å³": 12.3, "moment_μB": 0.0}, "at_the_start": {"neighbours": {"N": {"count": 1, "shortest_Å": 1.99, "mean_Å": 1.99}, "Ta": {"count": 8, "mean_Å": 3.03}}, "charge_e": 0.57, "volume_Å³": 16.5, "moment_μB": 0.0, "atoms_near": "N 1.14 -1.16 -1.15; Ta -0.45 2.59 -1.11; N -0.86 2.46 1.21; Ta -2.42 -1.55 0.45; Ta 2.57 0.43 -1.32; Ta 1.03 -2.72 0.25; N -1.94 -1.57 -1.56; Ta -0.52 -1.11 2.77; Ta 0.06 -0.81 -3.03; Ta -2.55 0.42 -1.82; Ta -2.89 1.25 1.07; N -2.49 2.24 -0.77"}, "at_the_top": {"neighbours": {"Ta": {"count": 7, "shortest_Å": 2.72, "mean_Å": 3.02}}, "charge_e": 0.3, "volume_Å³": 17.7, "moment_μB": 0.0}, "moving_most_across_the_top": "the guest", "at_the_end": {"neighbours": {"N": {"count": 1, "shortest_Å": 2.11, "mean_Å": 2.11}, "Ta": {"count": 7, "shortest_Å": 2.7, "mean_Å": 2.89}}, "charge_e": 0.65, "volume_Å³": 15.3, "moment_μB": 0.0}, "jump_Å": 2.35, "neighbours_left_behind": 8, "other_atoms_that_moved_over_1_Å": [], "band": [[0.0, 0.0], [0.1, 0.01], [0.4, 0.12], [0.7, 0.18], [1.0, 0.56], [1.5], [1.9, 0.78], [2.4, 0.66]], "other_bands'_tops_eV": ["0.84"], "moved_with_spin": false, "rise_in_the_cell's_pressure_from_start_to_top_GPa": -0.64, "estimated_change_at_a_relaxed_volume_eV": {"barrier": -0.02}}}, {"hop": 4, "cell": 3, "between_sites_of": "Ta", "barrier_eV": {"r²SCAN": 0.13, "PBEsol": 0.11, "RPBE": 0.07}, "end_over_start_eV": {"r²SCAN": -2.34, "PBEsol": -1.91, "RPBE": -2.37}, "substitution_energy_eV": {"r²SCAN": 0.73, "PBEsol": 0.9, "RPBE": 0.76}, "binding_to_the_vacancy_eV": {"r²SCAN": -0.02, "PBEsol": -0.02, "RPBE": 0.0}, "activation_over_the_host's_own_atom_eV": {"r²SCAN": -0.35, "PBEsol": -0.47, "RPBE": -0.41}, "barrier_of_the_host's_own_atom_eV": {"r²SCAN": 0.5, "PBEsol": 0.61, "RPBE": 0.48}, "vacancy's_formation_energy_with_no_guest_eV": {"PBEsol": 2.78, "RPBE": 2.59}, "log10_of_the_hop's_rate_per_s": {"100 °C": {"r²SCAN": 11.1, "PBEsol": 11.4, "RPBE": 12.0, "spread": 0.9}, "400 °C": {"r²SCAN": 12.2, "PBEsol": 12.3, "RPBE": 12.6, "spread": 0.4}}, "in_r²SCAN": {"with_no_vacancy": {"distance_from_the_site_Å": 0.1, "neighbours": {"N": {"count": 5, "shortest_Å": 1.98, "mean_Å": 2.08}, "Ta": {"count": 7, "shortest_Å": 2.64, "mean_Å": 2.94}}, "charge_e": 2.41, "volume_Å³": 4.0, "moment_μB": 0.0}, "at_the_start": {"neighbours": {"N": {"count": 5, "shortest_Å": 1.96, "mean_Å": 2.07}, "Ta": {"count": 6, "shortest_Å": 2.8, "mean_Å": 3.0}}, "charge_e": 2.44, "volume_Å³": 4.5, "moment_μB": 0.0, "atoms_near": "N -0.69 -1.74 0.57; N -1.60 1.18 0.46; N -0.58 -0.54 -1.89; N 1.99 -0.33 -0.44; N 0.99 2.01 0.20; Ta 2.41 0.86 1.16; Ta 1.61 -1.26 -2.17; Ta -2.72 -0.71 1.05; Ta -2.20 1.21 -1.65; Ta -0.70 -2.64 -1.31; Ta -0.62 3.13 -0.30; Ta -1.43 2.09 2.52; Ta 1.04 -3.22 1.20"}, "at_the_top": {"neighbours": {"N": {"count": 4, "shortest_Å": 1.91, "mean_Å": 2.1}, "Ta": {"count": 7, "shortest_Å": 2.62, "mean_Å": 3.16}}, "charge_e": 2.19, "volume_Å³": 6.5, "moment_μB": 0.0, "atoms_near": "N -0.78 -1.74 0.02; N -1.62 1.16 -0.07; N 1.93 -0.28 -1.02; N 0.97 2.08 -0.32; Ta 2.40 0.88 0.58; N -0.77 -0.64 -2.64; Ta -2.83 -0.71 0.50; Ta -1.49 2.14 1.96; Ta -0.67 3.12 -0.86; Ta 1.46 -1.22 -2.71; Ta -0.82 -2.61 -1.87; Ta -2.24 1.17 -2.18; Ta 0.96 -3.24 0.65"}, "moving_most_across_the_top": "the guest", "at_the_end": {"neighbours": {"N": {"count": 1, "shortest_Å": 2.09, "mean_Å": 2.09}, "Ta": {"count": 10, "shortest_Å": 2.75, "mean_Å": 2.94}}, "charge_e": null, "moment_μB": 0.0}, "jump_Å": 2.63, "neighbours_left_behind": 8, "other_atoms_that_moved_over_1_Å": [], "band": [[0.0, 0.0], [0.6, 0.14], [1.1, -0.01], [1.6, -0.53], [2.0, -1.46], [2.5, -2.16], [2.6, -2.26]], "moved_with_spin": false, "rise_in_the_cell's_pressure_from_start_to_top_GPa": 0.17, "estimated_change_at_a_relaxed_volume_eV": {"barrier": 0.01}}}], "run_times": ["r²SCAN relaxations and elastic bands in our DFT code, for a hop into a vacancy, 8 runs (107 atoms): 32 to 65 s each on one H200.", "searches for lower electronic states, and single points in r²SCAN, PBEsol and RPBE, in our DFT code, 14 runs (107 to 108 atoms): 47 to 171 s each on one H200.", "a search for paths on the learned potential PET-MAD-S 1.6, 4 runs (107 atoms): 634 to 1,087 s each on 4 vCPUs (AMD EPYC, Intel Xeon).", "r²SCAN relaxations in our DFT code, of a guest on the host's site, 4 runs (108 atoms): 286 to 868 s each on 8 vCPUs (AMD EPYC, Intel Xeon).", "r²SCAN relaxation of an element's crystal in our DFT code, 2 runs (1 atoms): 6 to 11 s each on 8 vCPUs (AMD EPYC).", "PBEsol relaxation of an element's crystal in our DFT code, 2 runs (1 atoms): 5 to 8 s each on 8 vCPUs (AMD EPYC).", "RPBE relaxation of an element's crystal in our DFT code, 2 runs (1 atoms): 6 to 9 s each on 8 vCPUs (AMD EPYC).", "searches for lower electronic states, and single points in r²SCAN, PBEsol and RPBE, in our DFT code (108 atoms): 56 s on one H100."]}